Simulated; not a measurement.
{"formula": "V4Mn5Al", "space_group": "P4/mmm", "property": "electric field gradients and quadrupole couplings", "method": {"name": "r²SCAN", "program": "dft", "known_error": "In our tests on 74 crystals, none a known magnet or with a U, 83 quadrupole couplings lay typically 10% from the measured ones, but small ones can be far off, and in four salts with nearly degenerate d orbitals Fe's Mössbauer splittings were mostly 1.6 to 3 times too large."}, "notes": ["The gradients are for atoms at rest. Vzz is the tensor's principal value of largest size. A coupling is the size of eQVzz/h, for the isotope's tabulated quadrupole moment Q (Stone, IAEA, INDC(NDS)-0833, 2021). A site's number counts its element's sites in the structure's order.", "The gradients are those of the magnetic state, whose order, uneven filling of the orbitals or slight distortion can give a site a gradient or an asymmetry that the structure's symmetry forbids. Where it makes a site's atoms differ, the largest is given. An NQR line leaves out the hyperfine field of that order, which would split it.", "The remaining notes are on the crystal's structure and ground state.", "r²SCAN can give a metal moments that are too large, or that the real one lacks, and can choose the wrong order.", "r²SCAN's large moments on V or Mn made several metals' volumes over 5% too large in our tests."], "values": {"sites": {"V1": {"Vzz_1e21_V_per_m2": 0.02}, "V2": {"Vzz_1e21_V_per_m2": 0.76, "asymmetry": 0.0, "isotope": "51V", "quadrupole_coupling_size_MHz": 0.954, "highest_NQR_line_MHz": 0.204}, "Mn1": {"Vzz_1e21_V_per_m2": -0.67, "asymmetry": 0.0, "isotope": "55Mn", "quadrupole_coupling_size_MHz": 5.35, "highest_NQR_line_MHz": 1.61}, "Mn2": {"Vzz_1e21_V_per_m2": -0.73, "asymmetry": 0.0, "isotope": "55Mn", "quadrupole_coupling_size_MHz": 5.82, "highest_NQR_line_MHz": 1.75}, "Mn3": {"Vzz_1e21_V_per_m2": -0.11, "asymmetry": 0.0, "isotope": "55Mn", "quadrupole_coupling_size_MHz": 0.847, "highest_NQR_line_MHz": 0.254}, "Al": {"Vzz_1e21_V_per_m2": -1.03, "asymmetry": 0.0, "Vzz_axis": "along c (towards a neighbouring V)", "isotope": "27Al", "quadrupole_coupling_size_MHz": 3.67, "highest_NQR_line_MHz": 1.1}}}, "structure": {"cell": {"a": 3.021, "c": 14.885}, "sites": [["V", "2g", 0, 0, 0.1007], ["V", "2g", 0, 0, 0.3029], ["Mn", "1c", 0.5, 0.5, 0], ["Mn", "2h", 0.5, 0.5, 0.1992], ["Mn", "2h", 0.5, 0.5, 0.3954], ["Al", "1b", 0, 0, 0.5]], "relaxed_in": "r²SCAN", "starting_structure": "a calculated one from the Alexandria database"}, "ground_state": {"method": "r²SCAN", "program": "dft", "energy_above_hull_meV_per_atom": 26, "magnetic_order": "ferrimagnetic"}, "notes_on_the_results": {"notes": ["By Löwdin's projections, Al's p orbital along the axis of Vzz holds 1.02 electrons, and the two across it 0.87 each on average. These counts move charge from anions to cations, so they compare only between sites with like neighbours, and to about 0.03 electron. In our tests an imbalance of under 0.2 electron followed the gradient poorly.", "At V1, V2, Mn1, Mn2 and Mn3, a coarser mesh of k-points may change the gradient by up to a quarter, or by 0.04 × 10²¹ V/m² where it is small.", "At V1 the asymmetry comes out as 0.00, and 51V's coupling and highest NQR line as 0.025 and 0.005 MHz. Only Vzz is given as a value, and it shows only that the gradient is near zero, since in a metal so small a one may be mostly the k-mesh's noise."]}, "run_times": {"this_property": ["r²SCAN single point with electric field gradients, 2 runs (10 atoms, spin-polarised): 66 s (1,350 k-points) and 76 s (2,888 k-points) on 16 vCPUs.", "r²SCAN single point (10 atoms, 676 k-points, spin-polarised): 26 s on 16 vCPUs (AMD EPYC).", "Together these used 45 vCPU-minutes."]}}